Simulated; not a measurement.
{"material": "amorphous SiO₂/largely crystalline HfO₂ with an oxide layer of 50% Nb and 50% Tl", "family": "dipole layers between amorphous silica and largely crystalline hafnia", "design": {"dopant": "Nb", "codopant": "Tl", "share": 50}, "added_cations_1e14_per_cm2": {"Nb": 3.63, "Tl": 3.63}, "method": "Learned potentials made this structure. NEP89 quenched the two films, and PET-MAD relaxed them, and then, with every mass set to 25 u, melted the middle of the stack at 5000 K, held it at 3200 K for 4.5 ps, cooled it to 1400 K in 9 ps and then to 100 K, and relaxed it. r²SCAN at 500 eV (PAW, Γ point, dipole correction) then relaxed it for up to 12 steps, towards 0.12 eV/Å. Atoms tagged 0 stayed where the potentials put them, and those tagged 2 moved as one body. The undoped stacks' and crystalline oxides' values were calculated beforehand in the DFT code, with the same PAW files. A threshold shift is the vacuum step of a blank, which is the same stack with a layer of HfO₂, less this stack's.", "check_against_measurements": "This method missed its check: for six elements, differences between mean shifts were 0.32 V off, where 0.25 was allowed and predicting no change gives 0.44. That supports a large change's direction, and not its size. The other quantities are unchecked. No measured shift was compared for Nb. No measured shift was compared for Tl.", "limits": "There is no silicon channel, gate metal or fixed charge, and the layer was put at the interface by hand. The potentials have no explicit long-range electrostatics. PET-MAD's energies favour large dipoles more than r²SCAN's do, so it probably exaggerates differences between layers. The slab's free faces can set its gap. The melt's height is fixed by an assumed volume for each oxide, which the added thickness mostly repeats.", "note": "This is one small glass. Its step scatters from glass to glass by 0.6 to 1.2 V, depending on the layer, so only the mean of many is a prediction. A state's shares are as the DFT code divides it among the atoms, and another division would give other shares.", "zero_of_the_shifts": "The blank only adds HfO₂ to HfO₂, which should shift nothing, yet its vacuum step lies 0.26 ± 0.05 V from that of the stack with no layer, for an unknown cause. So the zero of these shifts is unsure by about that much, and those from the blank were mostly more negative than the measured ones.", "threshold_shift_of_all_cells_V": {"mean": -0.577, "standard_error": 0.077, "cells": 125, "mean_from_the_stack_with_no_layer": -0.313}, "r2SCAN": {"vacuum_step_hafnia_less_silica_eV": -0.685, "slab_gap_eV": 2.684, "highest_filled_state_shares": {"Si": 0.03, "O": 0.69, "Hf": 0.0, "Tl": 0.27, "Nb": 0.0}, "lowest_empty_state_shares": {"Si": 0.01, "O": 0.32, "Hf": 0.04, "Tl": 0.02, "Nb": 0.62}, "threshold_shift_V": 0.064, "largest_force_left_eV_per_angstrom": 0.099, "dopants": {"Nb": {"effective_coordination_number": 4.85, "oxygen_bond_angstrom": 1.944, "share_of_its_oxygens_on_Si": 0.38, "share_of_its_oxygens_on_Hf": 0.57}, "Tl": {"effective_coordination_number": 4.34, "oxygen_bond_angstrom": 2.671, "share_of_its_oxygens_on_Si": 0.5, "share_of_its_oxygens_on_Hf": 0.61}}, "Si_O_Si_bridges": 42, "oxygens_on_one_Si": 12, "O_O_bonds": 0}, "structure_from_the_learned_potentials": {"cell_angstrom": [10.5, 10.5, 30.0], "elements": "Si O O Si Si O O O O Si O O O Si O Si O Si O O O O Si O Si Si Si Si O O Si O O O Si Si Si Si O O O O Si O O O Si O O O O O O O O Si O O O O O O O O O Si O Si O Si O Si O O O Hf O O Hf O Hf Hf Hf O O Hf Hf O Hf O O O Hf O Hf O O O O O Hf Hf O O Hf O Hf O O O O O O Hf Hf O O Hf O O O O O Hf O Hf O O O Hf O Hf O O O Hf Hf O O Hf O O O O O O O O Tl Tl O Nb Nb O O O O Tl Nb O Tl O O Nb", "tags": "01111010111010101101110001110011001101001000010100111111110111100010000121221121212121122221121111212221221111211112212212112222221221121211212111111111111111111111", "positions_angstrom": [[6.169, 8.598, 8.732], [0.742, 0.136, 11.836], [9.759, 3.144, 9.906], [9.82, 10.073, 11.292], [9.393, 8.484, 13.845], [3.147, 6.063, 6.972], [2.631, 5.275, 11.317], [7.966, 6.501, 6.229], [5.4, 8.218, 10.141], [4.942, 10.224, 16.911], [9.474, 4.625, 12.458], [3.481, 0.656, 8.392], [2.398, 5.197, 16.161], [1.668, 5.991, 7.663], [4.59, 8.982, 12.679], [1.436, 3.488, 6.363], [0.742, 7.238, 16.123], [1.526, 1.28, 12.654], [7.749, 8.847, 8.923], [1.175, 4.836, 13.817], [4.97, 1.332, 10.405], [2.887, 7.858, 11.129], [9.06, 3.06, 6.709], [9.16, 4.525, 7.353], [2.323, 1.757, 8.58], [9.498, 6.211, 12.006], [3.999, 5.071, 12.139], [1.914, 6.615, 10.747], [2.502, 4.258, 5.35], [5.231, 5.897, 5.572], [8.814, 7.818, 9.677], [8.409, 6.742, 10.887], [0.892, 1.212, 9.101], [1.892, 6.64, 9.142], [4.484, 7.904, 11.459], [10.425, 3.868, 13.584], [6.396, 6.218, 6.716], [1.578, 8.024, 14.963], [6.425, 4.864, 7.654], [9.197, 1.808, 7.742], [9.44, 2.208, 17.47], [5.918, 7.503, 7.572], [6.14, 3.351, 7.076], [2.119, 2.193, 7.027], [5.834, 2.175, 8.146], [3.045, 2.906, 9.493], [3.899, 4.96, 6.0], [0.509, 8.564, 13.891], [10.445, 3.09, 5.769], [4.702, 3.563, 6.328], [2.594, 6.973, 14.247], [2.723, 1.913, 11.797], [0.464, 6.585, 11.442], [9.06, 6.98, 13.345], [4.922, 6.393, 11.964], [3.863, 2.465, 10.828], [4.645, 3.715, 11.516], [9.127, 0.649, 10.291], [7.493, 2.953, 6.194], [3.758, 4.759, 13.733], [4.199, 2.52, 18.679], [9.965, 8.761, 10.319], [0.444, 2.41, 13.109], [9.209, 6.753, 8.56], [0.376, 6.528, 6.742], [5.028, 0.92, 8.811], [3.959, 0.766, 16.105], [9.854, 1.72, 9.225], [5.696, 10.062, 8.311], [9.309, 6.097, 7.112], [1.32, 4.409, 7.723], [2.483, 5.391, 14.548], [7.374, 10.116, 22.832], [7.227, 7.913, 18.683], [2.121, 2.38, 24.598], [5.625, 3.752, 23.122], [5.112, 6.233, 20.24], [10.282, 7.415, 18.384], [3.876, 6.335, 24.225], [8.806, 9.79, 18.024], [2.124, 3.75, 23.125], [2.522, 9.401, 19.276], [9.124, 9.002, 23.125], [0.529, 9.605, 19.817], [5.627, 5.19, 24.648], [7.464, 2.654, 20.515], [10.418, 7.686, 20.472], [7.373, 7.59, 22.641], [0.376, 6.337, 24.225], [0.371, 7.589, 22.64], [9.124, 7.631, 24.598], [6.053, 8.875, 20.89], [10.247, 0.715, 18.746], [5.626, 10.44, 24.648], [2.996, 3.516, 17.357], [3.154, 0.348, 20.398], [8.844, 6.386, 20.55], [9.182, 3.642, 20.976], [2.121, 7.63, 24.6], [7.306, 3.241, 16.11], [2.123, 9.001, 23.126], [7.376, 6.336, 24.224], [3.869, 7.589, 22.642], [4.297, 9.417, 18.114], [0.374, 1.087, 24.223], [0.374, 10.114, 22.834], [0.462, 3.97, 20.087], [1.042, 5.993, 19.968], [2.544, 9.216, 15.444], [8.494, 5.791, 16.92], [0.37, 2.338, 22.638], [2.857, 5.052, 18.657], [9.66, 3.782, 15.013], [8.715, 7.832, 17.233], [6.971, 7.071, 20.601], [9.124, 10.44, 24.648], [3.868, 2.338, 22.639], [5.983, 2.606, 17.508], [0.376, 4.866, 22.835], [2.125, 10.439, 24.649], [0.926, 2.227, 19.379], [5.622, 2.381, 24.594], [8.753, 8.924, 20.913], [3.167, 6.041, 20.582], [2.127, 5.188, 24.65], [3.875, 1.087, 24.223], [9.122, 2.381, 24.594], [3.875, 4.865, 22.835], [5.622, 7.631, 24.596], [9.125, 3.752, 23.122], [6.091, 1.043, 20.21], [7.375, 1.088, 24.221], [3.874, 10.114, 22.835], [8.641, 1.039, 20.005], [2.321, 4.077, 21.047], [5.624, 9.002, 23.124], [4.302, 1.89, 20.58], [7.37, 2.341, 22.638], [5.644, 3.47, 21.064], [7.394, 9.912, 19.679], [9.126, 5.19, 24.648], [7.259, 3.506, 18.702], [7.375, 4.867, 22.832], [8.675, 8.591, 15.297], [1.544, 0.017, 17.732], [6.233, 0.577, 17.466], [5.385, 9.343, 15.568], [0.178, 4.551, 18.031], [6.415, 3.458, 13.821], [8.116, 0.659, 15.22], [0.05, 0.364, 15.372], [8.964, 3.898, 16.787], [4.303, 10.202, 14.167], [8.987, 9.581, 12.653], [4.7, 3.696, 16.448], [2.41, 0.658, 13.892], [2.267, 7.997, 20.814], [7.663, 3.842, 10.357], [1.289, 6.248, 17.775], [5.283, 1.034, 13.647], [5.023, 6.774, 17.391], [1.773, 2.45, 16.222], [2.55, 7.493, 18.284], [1.699, 0.6, 15.92]]}, "structure_after_r2SCAN": {"cell_angstrom": [10.5, 10.5, 30.0], "elements": "Si O O Si Si O O O O Si O O O Si O Si O Si O O O O Si O Si Si Si Si O O Si O O O Si Si Si Si O O O O Si O O O Si O O O O O O O O Si O O O O O O O O O Si O Si O Si O Si O O O Hf O O Hf O Hf Hf Hf O O Hf Hf O Hf O O O Hf O Hf O O O O O Hf Hf O O Hf O Hf O O O O O O Hf Hf O O Hf O O O O O Hf O Hf O O O Hf O Hf O O O Hf Hf O O Hf O O O O O O O O Tl Tl O Nb Nb O O O O Tl Nb O Tl O O Nb", "tags": "01111010111010101101110001110011001101001000010100111111110111100010000121221121212121122221121111212221221111211112212212112222221221121211212111111111111111111111", "positions_angstrom": [[6.169, 8.598, 8.732], [0.795, 0.27, 11.764], [9.793, 3.149, 9.898], [9.892, 10.127, 11.246], [9.568, 8.603, 13.832], [3.147, 6.063, 6.972], [2.693, 5.331, 11.283], [7.966, 6.501, 6.229], [5.426, 8.22, 10.12], [5.227, 10.495, 16.685], [9.565, 4.727, 12.464], [3.481, 0.656, 8.392], [2.642, 5.347, 16.081], [1.668, 5.991, 7.663], [4.687, 9.087, 12.588], [1.436, 3.488, 6.363], [1.07, 7.434, 16.068], [1.568, 1.425, 12.588], [7.749, 8.847, 8.923], [1.31, 4.957, 13.763], [4.956, 1.352, 10.395], [2.935, 7.92, 11.095], [9.06, 3.06, 6.709], [9.16, 4.525, 7.353], [2.323, 1.757, 8.58], [9.58, 6.313, 12.035], [4.081, 5.12, 12.062], [1.964, 6.67, 10.741], [2.502, 4.258, 5.35], [5.231, 5.897, 5.572], [8.852, 7.857, 9.664], [8.48, 6.827, 10.92], [0.892, 1.212, 9.101], [1.892, 6.64, 9.142], [4.524, 7.957, 11.441], [10.534, 4.006, 13.604], [6.396, 6.218, 6.716], [1.825, 8.173, 14.833], [6.425, 4.864, 7.654], [9.197, 1.808, 7.742], [9.776, 2.53, 17.46], [5.918, 7.503, 7.572], [6.14, 3.351, 7.076], [2.119, 2.193, 7.027], [5.834, 2.175, 8.146], [3.088, 2.946, 9.406], [3.899, 4.96, 6.0], [0.687, 8.683, 13.814], [10.445, 3.09, 5.769], [4.702, 3.563, 6.328], [2.774, 7.071, 14.1], [2.71, 2.143, 11.731], [0.536, 6.694, 11.463], [9.192, 7.093, 13.383], [4.982, 6.458, 11.94], [3.902, 2.553, 10.76], [4.736, 3.801, 11.38], [9.115, 0.667, 10.276], [7.493, 2.953, 6.194], [3.864, 4.787, 13.652], [4.48, 2.786, 18.622], [10.023, 8.821, 10.255], [0.48, 2.512, 13.133], [9.209, 6.753, 8.56], [0.376, 6.528, 6.742], [5.028, 0.92, 8.811], [4.152, 0.967, 15.916], [9.854, 1.72, 9.225], [5.696, 10.062, 8.311], [9.309, 6.097, 7.112], [1.32, 4.409, 7.723], [2.635, 5.501, 14.466], [7.811, 10.418, 22.738], [7.578, 8.271, 18.625], [2.558, 2.683, 24.503], [6.062, 4.054, 23.028], [5.493, 6.536, 20.021], [10.725, 7.767, 18.303], [4.313, 6.638, 24.131], [9.201, 10.106, 17.989], [2.561, 4.053, 23.03], [2.938, 9.663, 19.159], [9.561, 9.304, 23.031], [0.957, 9.93, 19.733], [6.064, 5.493, 24.554], [7.915, 2.976, 20.42], [10.82, 8.017, 20.39], [7.81, 7.892, 22.546], [0.813, 6.64, 24.131], [0.808, 7.892, 22.546], [9.561, 7.934, 24.504], [6.47, 9.203, 20.823], [10.654, 1.013, 18.645], [6.063, 10.743, 24.554], [3.214, 3.635, 17.252], [3.638, 0.592, 20.262], [9.203, 6.744, 20.378], [9.635, 3.948, 20.866], [2.558, 7.933, 24.506], [7.527, 3.498, 16.081], [2.56, 9.304, 23.032], [7.813, 6.639, 24.13], [4.306, 7.892, 22.547], [4.642, 9.652, 17.903], [0.812, 1.39, 24.128], [0.811, 10.417, 22.74], [0.947, 4.229, 20.011], [1.374, 6.267, 19.925], [2.792, 9.363, 15.292], [8.802, 6.107, 16.966], [0.808, 2.641, 22.544], [3.072, 5.174, 18.543], [9.822, 4.013, 15.044], [9.074, 8.119, 17.222], [7.336, 7.372, 20.507], [9.561, 10.742, 24.554], [4.305, 2.641, 22.545], [6.263, 2.87, 17.524], [0.813, 5.168, 22.741], [2.562, 10.742, 24.555], [1.433, 2.564, 19.111], [6.059, 2.684, 24.5], [9.197, 9.258, 20.856], [3.526, 6.41, 20.301], [2.564, 5.491, 24.556], [4.312, 1.39, 24.129], [9.559, 2.684, 24.5], [4.312, 5.168, 22.741], [6.059, 7.934, 24.502], [9.562, 4.055, 23.028], [6.515, 1.415, 19.936], [7.812, 1.391, 24.127], [4.311, 10.417, 22.741], [9.099, 1.353, 19.956], [2.781, 4.358, 20.944], [6.061, 9.305, 23.03], [4.696, 2.194, 20.502], [7.807, 2.644, 22.544], [6.085, 3.755, 20.954], [7.84, 10.227, 19.645], [9.563, 5.493, 24.554], [7.692, 3.832, 18.585], [7.812, 5.17, 22.738], [8.9, 8.804, 15.288], [1.94, 0.25, 17.624], [6.498, 0.905, 17.173], [5.658, 9.616, 15.348], [0.485, 4.889, 17.977], [6.427, 3.727, 13.902], [8.374, 0.966, 14.996], [0.235, 0.48, 15.425], [9.13, 4.172, 16.845], [4.476, 10.399, 13.994], [9.107, 9.65, 12.625], [4.942, 3.813, 16.359], [2.522, 0.778, 13.755], [2.664, 8.326, 20.747], [7.735, 3.936, 10.384], [1.612, 6.451, 17.718], [5.386, 1.244, 13.39], [5.421, 7.062, 17.232], [1.998, 2.629, 16.032], [3.043, 7.578, 18.399], [1.936, 0.774, 15.789]]}, "run_times": ["melt and quench of 2 cells with the learned potential PET-MAD, 64 runs (164 atoms): 2,164 to 11,485 s each on 4 vCPUs (AMD EPYC, Intel Xeon).", "r²SCAN relaxation, 126 runs (164 atoms): 118 to 1,470 s each on 16 vCPUs (AMD EPYC, Intel Xeon).", "HSE06 single point, 4 runs (164 atoms): 446 to 1,003 s each on 16 vCPUs (AMD EPYC, Intel Xeon)."]}